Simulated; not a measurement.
{"formula": "Y2MgS4", "space_group": "Fd-3m", "property": "self-trapping of a carrier as a small polaron", "of": {"carrier": "electron"}, "method": {"name": "r²SCAN supercell at one k-point, searched from several distortions in PBEsol, with the carrier's self-interaction avoided by taking its energy from an orbital of the distorted, neutral cell and its forces from a run with a twentieth of it", "program": "VASP 6.6.1, with our DFT code for the permittivities", "known_error": "In 34 cases in oxides and halides, of which only three were free holes, it agreed with measurement on whether a carrier traps itself."}, "notes": ["A starting distortion around a single atom was calculated for Y, and for no other element.", "The remaining notes are on the crystal's structure and ground state.", "The gap in r²SCAN is typically 20 to 30% too narrow, by our tests."], "values": {"trapping_energy_eV": 0.0}, "structure": {"origin_choice": 2, "cell": {"a": 11.141}, "sites": [["Y", "16c", 0, 0, 0], ["Mg", "8b", 0.375, 0.375, 0.375], ["S", "32e", 0.2456, 0.2456, 0.2456]], "relaxed_in": "r²SCAN", "starting_structure": "a calculated one from the Materials Project"}, "ground_state": {"method": "r²SCAN", "program": "our DFT code", "energy_above_hull_meV_per_atom": 11, "magnetic_order": "none"}, "notes_on_the_results": {"notes": ["The supercell has 56 atoms, and its images lie 11.1 Å apart. In that cell, at one mean-value k-point, away from Γ, VASP relaxed two starting distortions with PBEsol, in which none bound the electron, and then the likeliest of them with r²SCAN. In r²SCAN, at that k-point, the undistorted cell's lowest empty orbital is 79% on Y, 11% on Mg and 10% on S, counting only what lies within spheres about the atoms, which would miss much of it if it is s-like.", "No self-trapped electron was found. From the likeliest starting structure it spread too far to count as localised in both functionals, even when the forces that it exerts on the atoms were artificially increased. So the trapping energy is given as 0. A large polaron, wider than the cell, isn't ruled out."]}, "run_times": {"this_property": ["Our DFT code, r²SCAN single point (14 atoms, 3×3×3 k-mesh): 5 s on 4 vCPUs (Intel Xeon).", "Our DFT code, r²SCAN DFPT Γ-point phonons, permittivity and Born charges with their ground state (14 atoms, 4×4×4 k-mesh, further k-points of its own for the field's response): 35 s on 16 vCPUs (AMD EPYC)."]}}